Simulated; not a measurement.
{"formula": "MgGa2Se2S2", "space_group": "R-3m", "property": "point defect", "of": {"defect": "S vacancy"}, "method": {"name": "DD-RSH-CAM supercell at one k-point, with the atoms held where r²SCAN+rVV10 left them after a search in PBEsol, and corrected for its size", "program": "VASP 6.6.1, with our DFT code for the band gap and the permittivities, and pydefect 0.10.1 for the correction", "known_error": "Seven anion vacancies' levels were 0.2 eV from measured ones on average."}, "notes": ["Charges from +2 to 0 were calculated, in a supercell of 49 atoms whose images lie 10.1 Å apart. There, at one mean-value k-point, away from Γ, VASP relaxed eight defect structures with PBEsol, and then, with r²SCAN+rVV10, the best at each charge that the defect held. A relaxation stops, often at its first step in the second functional, once it is predicted to gain under 4 meV more in the first or 8 meV in the second, and that gain is counted. One that runs out of steps may have up to 50 meV left. The size correction (after Kumagai and Oba) uses a static permittivity of 6.6 to 10.4 by axis.", "Only the nearest neighbours are listed, so longer bonds may be left out.", "The remaining notes are on the crystal's structure and ground state.", "The gap in r²SCAN+rVV10 is typically 20 to 30% too narrow, by our tests."], "caution": "Some of these results are doubtful; see the notes after them.", "structure": {"cell": {"a": 3.806, "c": 37.604}, "sites": [["Mg", "3a", 0, 0, 0], ["Ga", "6c", 0, 0, 0.2401], ["Se", "6c", 0, 0, 0.1227], ["S", "6c", 0, 0, 0.2982]], "relaxed_in": "r²SCAN+rVV10", "starting_structure": "a calculated one, made by putting other elements into a structure from the Materials Project or the Crystallography Open Database and relaxing it with the learned potential PET-OMat"}, "values": {"host_band_gap_eV": 2.99, "stable_charges": [2, 0], "further_charges_may_be_stable": true, "transition_levels": [{"charges": "+2/0", "above_valence_band_eV": 1.33, "below_conduction_band_eV": 1.65}]}, "ground_state": {"method": "r²SCAN+rVV10", "program": "our DFT code", "energy_above_hull_meV_per_atom": 0, "magnetic_order": "none"}, "notes_on_the_results": {"notes": ["VASP then ran DD-RSH-CAM on three of the defect's structures and on the perfect cell, with the atoms held. Those are the states that were stable in r²SCAN or might become so, and the hybrid hasn't tested any other charge. The valence-band top is the perfect cell's highest level, moved by r²SCAN's step from its k-point to the true top, and the gap of 3.0 eV is DD-RSH-CAM's by our DFT code. DD-RSH-CAM's share of exact exchange falls from 100% at short range to 17% at long range, which is the inverse of the crystal's electronic permittivity, and is half way between at 0.4 Å.", "As the Fermi level rises through the gap, the defect's charge goes from +2 to 0. (+2/0) lies 1.33 eV above the valence-band top and 1.65 eV below the conduction-band bottom. It takes more than one electron at once, but there the charge +1 lies 0.02 eV higher, so near that a negative U isn't shown. No negative state was found to be stable in the gap.", "Counting from the valence-band top, the study from r²SCAN+rVV10's energies, in HSE06's gap of 2.4 eV, has (+2/+1) at 0.81 eV; (+1/0) at 0.85 eV. That puts (+2/+1) 1.57 eV and (+1/0) 1.53 eV below HSE06's conduction-band bottom.", "At a charge of +2, one Ga atom nearby moves 1.4 Å away from the site, and then has 3 Se at 2.37 Å. At a charge of 0, its nearest Ga (at first 2.18 Å away) moves about 0.8 Å inwards, and its 3 nearest Mg (at first 2.56 Å away) move about 0.2 Å outwards.", "No run was made at a negative charge, since the search stops where PBEsol shows no level of the defect's own for more electrons, so such a state isn't ruled out."]}, "run_times": {"this_property": ["Our DFT code, r²SCAN DFPT permittivity and Born charges with their ground state (7 atoms, 98 k-points, further k-points of its own for the field's response): 13 s on 16 vCPUs (AMD EPYC).", "Our DFT code, RPA@r²SCAN dielectric matrix at one q-point with its ground state (7 atoms, 4 k-points, 656 empty bands, 150 eV screening cutoff): 6 s on 16 vCPUs (AMD EPYC).", "Our DFT code, DD-RSH-CAM single point (7 atoms, 100 k-points): 8.4 min on 16 vCPUs (AMD EPYC).", "Our DFT code, DD-RSH-CAM's screened stand-in single point with band energies (7 atoms, 100 k-points, bands at 2 k-points): 9.8 min on 16 vCPUs (AMD EPYC).", "Our DFT code, r²SCAN single point, 2 runs (7 atoms): 6 s (100 k-points) and 8 s (256 k-points) on 4 vCPUs (AMD EPYC).", "Our DFT code, r²SCAN single point with band energies, 2 runs (7 atoms, 100 k-points): 6 s (bands at 3 k-points) and 10 s (bands at 59 k-points) on 4 vCPUs (AMD EPYC).", "Our DFT code, HSE06 single point with band energies (7 atoms, 100 k-points, bands at 2 k-points): 6.7 min on 16 vCPUs (AMD EPYC).", "Our DFT code, r²SCAN single point with band energies (7 atoms, 128 k-points, bands at 4 k-points): 10 s on 4 vCPUs (Intel Xeon).", "Our DFT code, r²SCAN DFPT Γ-point phonons, permittivity and Born charges with their ground state (7 atoms, 98 k-points, further k-points of its own for the field's response): 14 s on 16 vCPUs (AMD EPYC).", "pydefect, finite-size charge corrections, 8 runs: 2 to 3 s each on 4 vCPUs, summing to 20 s.", "Its runs, timed or not, include those on the perfect crystal, and the semilocal search for the defect's structures."]}}